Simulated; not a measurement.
{"formula": "BaCrSe3", "space_group": "C222_1", "property": "relaxed structure and formation energy", "method": {"name": "r²SCAN+rVV10", "program": "dft"}, "notes": ["A learned potential took the relaxation's first steps, and DFT finished it. No distortion of lower symmetry was looked for, except any that an order of spins or orbitals brings, so the crystal may be unstable against one.", "The hull is built from a list of measured and predicted phases of these elements, in the same method. Most of those were relaxed by a learned potential and then loosely by DFT, which in a few left the potential's cell as it was.", "In our tests the cohesive energies of 22 transition metals missed by 0.4 eV per atom on average, and a compound carries its elements' errors in proportion.", "The states at the Fermi level are averaged over about 0.1 eV.", "A label such as Se1 counts that element's sites, in the structure's order.", "The formation energy is relative to bcc Ba, antiferromagnetic bcc Cr and trigonal Se.", "Our list of phases has no other structure of this formula, so none was compared.", "Without a U, r²SCAN+rVV10 can turn an insulating sulfide or selenide with moments into a metal, as r²SCAN did GaV₄S₈ in our tests, though most such metals had no gap in HSE06 either.", "r²SCAN+rVV10 can give a metal moments that are too large, or that the real one lacks, and can choose the wrong order."], "caution": "Some of these results are doubtful; see the notes after them.", "values": {"formation_energy_eV_per_atom": -1.338, "energy_above_hull_meV_per_atom": 58, "cohesive_energy_eV_per_atom": 4.15, "band_gap_eV": 0.0, "states_at_fermi_level_per_eV_per_atom": 0.51, "unenhanced_sommerfeld_coefficient_mJ_per_K2_per_mol_of_atoms": 1.2, "density_g_per_cm3": 5.71, "volume_Å3_per_atom": 24.81, "magnetic_order": "antiferromagnetic", "kind_of_order_is_decided_in_this_method": true, "net_moment_μB_per_formula_unit": 0.0, "dimensions_of_bonding": 3, "is_polar": false, "nearest_neighbours_Å": {"Cr–Se": 2.48, "Ba–Se": 3.26}, "neighbours": {"Ba": "12 Se at 3.26 to 3.72 Å [BaSe₁₂ anticuboctahedron]", "Cr": "6 Se (2 at 2.48, 2 at 2.52 and 2 at 2.55 Å) and 2 Cr at 3.00 Å [CrSe₆ octahedron, angles 84 to 99°]", "Se1": "2 Cr at 2.52 Å (73° apart) and 4 Ba (2 at 3.26 and 2 at 3.72 Å)", "Se2": "2 Cr at 2.48 and 2.55 Å (73° apart) and 4 Ba (1 at 3.50, 2 at 3.55 and 1 at 3.59 Å)"}, "lowest_mixture_of_other_formulas": [{"formula": "BaCr2Se4", "space_group": "Pmmn", "share_of_atoms": 0.7, "formation_energy_eV_per_atom": -1.29, "structure_is_by_analogy": true}, {"formula": "BaSe3", "space_group": "P-42_1m", "share_of_atoms": 0.2, "formation_energy_eV_per_atom": -1.266, "structure_is_from": "the Materials Project"}, {"formula": "BaSe", "space_group": "Fm-3m", "share_of_atoms": 0.1, "formation_energy_eV_per_atom": -2.395, "structure_is_from": "the Materials Project"}], "energy_above_that_mixture_meV_per_atom": 58}, "structure": {"cell": {"a": 6.524, "b": 12.712, "c": 5.982}, "sites": [["Ba", "4b", 0, 0.1668, 0.25], ["Cr", "4a", 0.5119, 0, 0], ["Se", "4b", 0, 0.6592, 0.25], ["Se", "8c", 0.2589, 0.4129, 0.2549]], "relaxed_in": "r²SCAN+rVV10", "before_relaxation": {"source": "a calculated one from the Alexandria database", "space_group": "C222_1", "cell": {"a": 7.044, "b": 12.067, "c": 5.988}, "sites": [["Ba", "4b", 0, 0.1691, 0.25], ["Cr", "4a", 0.533, 0, 0], ["Se", "4b", 0, 0.6663, 0.25], ["Se", "8c", 0.2495, 0.4178, 0.2677]]}}, "notes_on_the_results": {"notes": ["In a separate calculation of its elastic constants at 0 K, a strain lowered the structure's energy, so it came out mechanically unstable. These values are for it undistorted.", "Through its 12 Se, Ba shares faces with 8 Ba and 6 Cr, and corners with 6 Ba and 6 Cr. Through its 6 Se, Cr shares faces with 6 Ba and 2 Cr, and corners with 6 Ba."], "on_the_method": {"known_error": "On compounds with a large volume per atom in our tests, it missed measured formation enthalpies by 0.06 eV per atom and volumes by 1.7% on average. Its competing phases and elements may have used any of our builds. Put on one zero, their energies agreed within 0.13 meV per atom in nine of ten, but about one magnetic run in fifty ended in another state."}}, "run_times": {"relaxation_and_ground_state": ["The learned potential PET-OMat, first guess at the structure, which DFT may not use (10 atoms): 14 s on 4 vCPUs (AMD EPYC).", "r²SCAN+rVV10 single point, 2 runs (10 atoms): 19 s (48 k-points, spin-polarised) and 22 s (192 k-points, light settings) on 4 vCPUs (AMD EPYC).", "r²SCAN+rVV10 single point, 31 runs (spin-polarised): from 13 s (10 atoms, 252 k-points, light settings) to 83 s (40 atoms, 80 k-points, light settings) on 16 vCPUs (AMD EPYC), summing to 15 min.", "r²SCAN+rVV10 relaxation, 6 runs (spin-polarised): from 32 s (10 atoms, 160 k-points, 7 steps) to 94 s (20 atoms, 80 k-points, 11 steps) on 16 vCPUs (AMD EPYC), summing to 5.4 min.", "r²SCAN+rVV10 single point with band energies (20 atoms, 224 k-points, bands at 162 k-points, spin-polarised): 2.6 min on 16 vCPUs (AMD EPYC).", "Together these used 6.2 vCPU-hours."]}}